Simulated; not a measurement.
{"formula": "SrNb(PO4)2", "space_group": "C2/m", "property": "band gap and magnetic moments under pressure", "method": {"name": "r²SCAN, from cells of slightly less and more volume with the shape and atoms relaxed, at 0 K", "program": "dft", "known_error": "In our tests of r²SCAN on nine mostly stiff crystals without moments, the gap's dE/d ln V was on average 1.0 eV from the measured one and its dE/dP 7 meV per GPa, though a soft crystal's error per GPa can be many times that, and those tests say nothing of a magnet's slopes."}, "notes": ["The remaining notes are on the crystal's structure and ground state.", "r²SCAN can choose the wrong magnetic order, or give one to a crystal that really has none."], "caution": "Some of these results are doubtful; see the notes after them.", "structure": {"cell": {"a": 8.212, "b": 5.306, "c": 7.539, "beta": 93.9}, "sites": [["Sr", "2a", 0, 0, 0], ["Nb", "2c", 0, 0, 0.5], ["P", "4i", 0.3657, 0, 0.7266], ["O", "4i", 0.2338, 0, 0.5688], ["O", "4i", 0.2976, 0, 0.9067], ["O", "8j", 0.0306, 0.2596, 0.2952]], "relaxed_in": "r²SCAN", "starting_structure": "a calculated one from the Alexandria database"}, "values": {"gap_slope_with_pressure_meV_per_GPa": -24.6, "gap_slope_with_log_volume_eV": 1.51, "least_direct_gap_slope_with_log_volume_eV": 0.94, "log_moment_slope_with_log_volume": 0.11, "hydrostatic_bulk_modulus_GPa": 61.4}, "ground_state": {"method": "r²SCAN", "program": "dft", "energy_above_hull_meV_per_atom": 33, "band_gap_eV": 0.95, "magnetic_order": "antiferromagnetic"}, "notes_on_the_results": {"notes": ["With 2% less and more volume (steps of 0.02 in ln V), and the shape and atoms relaxed, in the same magnetic order, the pressure changes by +1.26 and −1.19 GPa, which is a bulk modulus of 61.4 GPa. Each 1% of volume changes a by 0.56%, b by 0.06% and c by 0.36%, and the angles too.", "The r²SCAN gap changes by −29 meV when squeezed and by +31 meV when stretched, so dE/d ln V is 1.51 eV and dE/dP is −24.6 meV per GPa.", "The least direct gap changes by −18 meV when squeezed and by +20 meV when stretched, so its dE/d ln V is 0.94 eV and its dE/dP is −15.4 meV per GPa.", "The integral of the spin density's size, which is 0.09 μB per atom, changes by −0.23% when squeezed and by +0.23% when stretched, so d ln m/d ln V is 0.11.", "A slope of under 1 eV in the volume is within the method's error, so even its sign is unsure.", "The remaining notes are on the crystal's structure and ground state.", "Without a U, the gap in r²SCAN of a compound with moments on an open d shell can be several times too narrow."]}, "run_times": {"this_property": ["r²SCAN relaxation in a fixed cell, 11 runs (24 atoms, 128 k-points, spin-polarised): from 47 s (3 steps) to 69 s (6 steps) on 16 vCPUs (AMD EPYC), summing to 11 min.", "r²SCAN single point with band energies, 3 runs (24 atoms, 128 k-points, bands at 82 k-points, spin-polarised): 35 to 45 s each on 16 vCPUs (AMD EPYC), summing to 2.1 min.", "Together these used 3.4 vCPU-hours."]}}